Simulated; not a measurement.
{"formula": "Ca2OTe", "space_group": "P4/nmm", "property": "lattice thermal conductivity", "of": {"temperature_K": 600}, "method": {"name": "the phonons' Boltzmann equation with three-phonon, four-phonon and isotope scattering, and wave-like tunnelling between branches, on forces from r²SCAN", "program": "The DFT code, phono3py 4.13 and FourPhonon 1.3, with our own scripts for the force constants", "known_error": "In our test of r²SCAN near 300 K on 7 crystals with such strongly damped phonons, it was typically a factor of 1.4 from the measured value, and mostly too low."}, "notes": ["The crystal is taken as perfectly ordered, and any mixing of its elements on one kind of site, as in a solid solution, would usually lower the conductivity, and greatly if their masses differ widely.", "The conductivity is a mean over directions, for the perfect lattice as it is at 0 K, whether or not that survives to this temperature.", "The force constants were fitted to the forces in 90 randomly displaced supercells, with Born charges found by perturbation theory with r²SCAN.", "The strongest bonds set the cubic forces' share, which says little of a loosely held atom.", "The carriers' medians are weighted by the heat that each mode carries, and that of the free path needn't be the product of the other two. These medians follow whichever modes still carry the heat, so more scattering can raise them.", "Branches are counted from the lowest at each wavevector.", "The phonons' mesh has 1,183 wavevectors, and a listed mode's share of the heat is that of all its equivalent wavevectors together. The modes nearest Γ also stand for the longer waves that the mesh misses, so their shares, and those of the lowest frequencies, depend on the mesh. The four-phonon rates are sampled at random, so the lifetime and share of a mode that is scattered mostly that way can be far off.", "Tunnelling between branches is in the conductivity, and is left out of the shares of the heat and of the medians.", "An element's sites are numbered in the order in which the structure lists them.", "Wavevectors q are in the reciprocal axes of the conventional cell.", "The values leave out spin–orbit coupling.", "The remaining notes are on the crystal's structure and ground state.", "The gap in r²SCAN is typically 20 to 30% too narrow, by our tests.", "With spin–orbit coupling a gap in r²SCAN is usually too narrow, so it needn't be nearer the real one than the gap without."], "caution": "Some of these results are doubtful; see the notes after them.", "values": {"conductivity_W_per_m_K": 2.5, "conductivity_by_axis_W_per_m_K": {"a": 2.7, "b": 2.7, "c": 2.0}, "isotopically_pure_conductivity_W_per_m_K": 2.5, "conductivity_in_100_nm_grains_W_per_m_K": 2.1, "conductivity_by_axis_within_one_100_nm_grain_W_per_m_K": {"a": 2.4, "b": 2.4, "c": 1.5}, "frequency_below_which_heat_is_carried_in_100_nm_grains_cm-1": {"50%": 72, "90%": 273}, "percent_of_heat_by_the_lowest_three_branches_in_100_nm_grains": 51, "lattice_thermal_diffusivity_mm2_per_s": 1.4, "isochoric_heat_capacity_MJ_per_m3_K": 1.76, "heat_carriers": {"median_free_path_nm": 6.0, "median_speed_km_per_s": 2.4, "median_lifetime_ps": 2.6, "percent_of_heat_capacity_that_carries_half_the_heat": 4.2}, "frequency_below_which_heat_is_carried_cm-1": {"50%": 63, "90%": 256}, "percent_of_heat_by_frequency_cm-1": {"0 to 50": 38, "50 to 100": 31, "100 to 150": 6, "150 to 200": 6, "200 to 250": 7, "250 to 300": 5, "300 to 350": 2, "over 350": 4}, "percent_of_heat_by_branch": {"1": 20, "2": 23, "3": 14, "4": 5, "5": 5, "6": 2, "7 to 24": 31}, "modes_that_carry_the_most_heat": [{"branch": 3, "at": "q = (1/13, 0, 1/7)", "equivalent_wavevectors": 8, "frequency_cm-1": 33, "speed_km_per_s": 4.1, "lifetime_ps": 14, "percent_of_heat": 2.5}, {"branch": 1, "at": "q = (0, 0, 1/7)", "equivalent_wavevectors": 2, "frequency_cm-1": 12, "speed_km_per_s": 2.3, "lifetime_ps": 150, "percent_of_heat": 2.2}, {"branch": 2, "at": "q = (0, 0, 1/7)", "equivalent_wavevectors": 2, "frequency_cm-1": 12, "speed_km_per_s": 2.3, "lifetime_ps": 150, "percent_of_heat": 2.2}, {"branch": 1, "at": "q = (1/13, 0, 0)", "equivalent_wavevectors": 4, "frequency_cm-1": 13, "speed_km_per_s": 2.3, "lifetime_ps": 49, "percent_of_heat": 1.7}, {"branch": 2, "at": "q = (1/13, 0, 1/7)", "equivalent_wavevectors": 8, "frequency_cm-1": 25, "speed_km_per_s": 3.5, "lifetime_ps": 13, "percent_of_heat": 1.6}, {"branch": 3, "at": "q = (1/13, 1/13, 1/7)", "equivalent_wavevectors": 8, "frequency_cm-1": 48, "speed_km_per_s": 4.8, "lifetime_ps": 7.2, "percent_of_heat": 1.6}, {"branch": 3, "at": "q = (1/13, 0, 0)", "equivalent_wavevectors": 4, "frequency_cm-1": 26, "speed_km_per_s": 4.3, "lifetime_ps": 12, "percent_of_heat": 1.5}, {"branch": 2, "at": "q = (2/13, 1/13, 1/7)", "equivalent_wavevectors": 16, "frequency_cm-1": 37, "speed_km_per_s": 3.1, "lifetime_ps": 8.8, "percent_of_heat": 1.5}], "heat_capacity_weighted_anharmonic_linewidth_percent_of_frequency": 5.2, "cubic_forces_at_classical_thermal_displacements_percent_of_harmonic": 24, "four_phonon_percent_of_heat_carrying_phonons_scattering": 21, "tunnelling_percent_of_conductivity": 11}, "structure": {"origin_choice": 2, "cell": {"a": 4.505, "c": 9.035}, "sites": [["Ca", "2a", 0.75, 0.25, 0], ["Ca", "2c", 0.25, 0.25, 0.3246], ["O", "2c", 0.25, 0.25, 0.0776], ["Te", "2c", 0.25, 0.25, 0.6859]], "relaxed_in": "r²SCAN", "starting_structure": "a guess, made by putting other elements into another crystal's structure, and relaxing or resizing it with learned potentials"}, "ground_state": {"method": "r²SCAN", "program": "dft", "energy_above_hull_meV_per_atom": 26, "magnetic_order": "none"}, "notes_on_the_results": {"notes": ["The conductivity would be 29% higher without four-phonon scattering, and 1% lower in the relaxation-time approximation.", "Our own correction for the longest sound waves, which phono3py's mesh samples poorly, gives 7% of the conductivity.", "The grains' walls are taken to scatter every phonon. The conductivity in grains includes 0.28 W/(m K) of tunnelling, which was calculated again with the walls' scattering added to the modes' widths. The values by axis within one grain include tunnelling.", "Tunnelling isn't calculated again for the mean values without four-phonon scattering and with one isotope of each element, but is held at 0.28 W/(m K).", "By the fitted force constants, the lowest optical mode at Γ is 61 cm⁻¹, moving the atoms mostly perpendicular to c, with 83% of its kinetic energy on Te and 17% on Ca (16% on Ca2); and the lowest mode of the waves that double the cell, at Z, is 38 cm⁻¹, moving the atoms mostly perpendicular to c, with 52% of its kinetic energy on Te and 40% on Ca (24% on Ca1 and 16% on Ca2). Under 40 cm⁻¹ the fit can be off by tens of cm⁻¹, and can hide a weak instability. A mode can be low because its atoms are heavy, so these shares needn't show which atom is held most loosely.", "At 600 K its phonons are strongly damped. Heat then also shifts their frequencies, which is left out, and can change the value by a third or more.", "A separate calculation of its harmonic spectrum, by frozen waves, found no imaginary mode at its own wavevectors."]}, "run_times": {"this_property": ["Drawing of randomly displaced supercells: 1 s on 4 vCPUs (AMD EPYC).", "r²SCAN single point, 72 runs: from 10 s (24 atoms, 6 k-points) to 25 s (40 atoms, 6 k-points) on 4 vCPUs (AMD EPYC), summing to 22 min.", "r²SCAN single point, 22 runs (40 atoms): from 8 s to 12 s (both of those: 2×2×2 k-mesh) on 16 vCPUs (AMD EPYC), summing to 3.7 min.", "r²SCAN DFPT permittivity and Born charges with their ground state (8 atoms, 72 k-points, 200-point k-mesh for the density and further k-points of its own for the field's response): 59 s on 4 vCPUs (AMD EPYC).", "phono3py and FourPhonon, phonon Boltzmann transport with three-phonon scattering and randomly sampled four-phonon processes, after a fit of force constants to given forces (8 atoms, 1,183 three-phonon q-points): 2.1 min on 16 vCPUs (AMD EPYC).", "Together these used 3.0 vCPU-hours."]}}